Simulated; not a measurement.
{"formula": "Nd2MgSnO6", "space_group": "P2_1/c", "property": "Bader charges", "method": {"name": "r²SCAN, with Bader's analysis of the density", "program": "our DFT code", "known_error": "In our tests on ten compounds of lanthanides with 4f in the core, our DFT code's charge on the lanthanide was 0.03 to 0.08 e higher than VASP's, and no other element's differed by more."}, "notes": ["A Bader charge is not an oxidation state: in a salt it's usually smaller, and in an alloy it also counts how the atoms share the space.", "Our own script averages the atoms' charges, and gives any maximum of the density on a bond between two like atoms of a non-metal or metalloid to those atoms.", "The values leave out spin–orbit coupling.", "The remaining notes are on the crystal's structure and ground state.", "Nd is calculated as trivalent, with its 4f electrons held in the core, so their moment and levels are left out. Its PAW file is pslibrary's, regenerated with an added f projector that was set by agreement with VASP.", "The gap in r²SCAN is usually too narrow, but the 4f levels that are left out, above all Pr's and Tb's, can really lie inside a wide gap, and make the real one narrower still.", "The ground state's values with spin–orbit coupling are our DFT code's without it, plus the changes that VASP finds in r²SCAN, since our DFT code can't add it with our PAW files that hold 4f electrons in the core."], "values": {"mean_charges_e": {"Nd": 2.2, "Mg": 1.76, "Sn": 2.52, "O": -1.45}, "mean_basin_volumes_Å3": {"Nd": 16.1, "Mg": 4.5, "Sn": 9.5, "O": 13.4}}, "structure": {"cell": {"a": 5.538, "b": 5.748, "c": 9.663, "beta": 124.67}, "sites": [["Nd", "4e", 0.2337, 0.056, 0.7494], ["Mg", "2a", 0, 0, 0], ["Sn", "2d", 0.5, 0, 0.5], ["O", "4e", 0.1494, 0.2003, 0.4471], ["O", "4e", 0.2464, 0.7045, 0.4453], ["O", "4e", 0.3533, 0.0347, 0.2514]], "relaxed_in": "r²SCAN", "starting_structure": "a calculated one from the Open Quantum Materials Database"}, "ground_state": {"method": "r²SCAN", "program": "our DFT code", "energy_above_hull_meV_per_atom": 0, "magnetic_order_without_4f_moments": "none"}, "run_times": {"this_property": ["Our DFT code, r²SCAN single point with Bader charges (20 atoms, 150 k-points): 16 s on 16 vCPUs (AMD EPYC)."]}}